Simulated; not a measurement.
{"formula": "CuSi2P3", "space_group": "Cc", "property": "doping limits", "method": {"name": "r²SCAN supercells of the charged native defects, at one k-point, corrected for their size, and set against HSE06's band edges", "program": "VASP 6.6.1, with our DFT code for the band edges and the permittivity, and pydefect 0.10.1 for the correction", "known_error": "Where two crystals' limits differed by 0.75 eV or more, the one with the lower value had reached the higher measured carrier density in 26 of 26 p-type pairs, mostly against three oxides, and 36 of 47 n-type ones, and in wide gaps the limits can be too hopeful by 0.7 eV or more."}, "notes": ["A limit is the Fermi level at which the first of these native defects costs nothing, and says nothing of whether a dopant dissolves or is shallow."], "structure": {"cell": {"a": 6.383, "b": 11.104, "c": 6.389, "beta": 109.06}, "sites": [["Cu", "4a", 0, 0.0859, 0], ["Si", "4a", 0.0054, 0.249, 0.497], ["Si", "4a", 0.4834, 0.0824, 0.4958], ["P", "4a", 0.1176, 0.0832, 0.3729], ["P", "4a", 0.1245, 0.2526, 0.8769], ["P", "4a", 0.1267, 0.4183, 0.374]], "relaxed_in": "r²SCAN", "starting_structure": "a calculated one from the Alexandria database"}, "values": {"host_band_gap_eV": 0.98, "p_type_limit_above_valence_band_eV": -0.49, "n_type_limit_below_conduction_band_eV": -0.38, "growth_for_these_limits": "the best for each doping"}, "ground_state": {"method": "r²SCAN", "program": "our DFT code", "energy_above_hull_meV_per_atom": 0, "magnetic_order": "none"}, "notes_on_the_results": {"notes": ["The limits are from vacancies of Cu, Si and P; interstitial Cu, Si and P; the antisites P on Cu, P on Si, Cu on P, Si on Cu, Cu on Si and Si on P. Net charges are in brackets, with any spin. With its electrons paired, each is taken at its usual charges, or, if it has none, at growing charges of both signs, up to one that is too great for it, and beyond 4 only as far as its ions' full charges lead. Unpaired electrons are tried where one of those states has a level for them. A listed state needn't be the defect's stable one anywhere in the gap, and at a high charge may include carriers that the host traps beside it. The supercell has 48 atoms, and its images lie 9.8 Å apart. There, at one mean-value k-point, away from Γ, VASP relaxed 87 defect structures with PBEsol, and then, with r²SCAN, each defect's best at each charge that it held. A relaxation stops, often at its first step in the second functional, once it is predicted to gain under 4 meV more in the first or 8 meV in the second, and that gain is counted. One that runs out of steps may have up to 50 meV left. The size correction (after Kumagai and Oba) uses a static permittivity of 12.4 to 13.1 by axis, from our DFT code's perturbation theory with r²SCAN. That functional gives this crystal a direct gap of only 0.52 eV, so the permittivity is a rough one, from a coarse k-mesh that avoids the points of high symmetry.", "Aligned by the mean electrostatic potential, HSE06's valence-band top lies 0.39 eV below r²SCAN's, and its conduction-band bottom 0.06 eV above r²SCAN's, whose gap is 0.52 eV with the supercell's settings. The chemical potentials are bounded by the crystal's competing phases, calculated in our DFT code with r²SCAN at 0 K. Any lower form of its own formula is ignored.", "p-type limit: −0.49 eV, counted from the valence-band top into the gap, and so inside the band. Only with the Fermi level there would Si on Cu (3+) cost nothing. This is in the growth that favours p-type doping most, with chemical potentials, counted from the elements at 0 K, of −0.08 eV for Cu, −0.46 eV for Si and −0.22 eV for P, in equilibrium with solid Cu₂P from Alexandria and solid CuP₂ from the Materials Project. The limit depends on how stable solid Cu₂P really is, for which only a predicted structure was used.", "In that growth, with the Fermi level at the valence-band top, the formation energies, in the order in which the donors would pin it, are 1.47 eV for Si on Cu (3+), 0.64 eV for P on Si (+), 1.02 eV for interstitial Cu (+), 3.54 eV for interstitial P (3+), 2.79 eV for P on Cu (2+), 3.09 eV for interstitial Si (2+), 3.10 eV for Cu on P (2+), 3.52 eV for interstitial P (2+, spin 1/2), 2.45 eV for Cu on P (+, spin 1/2), 2.93 eV for the P vacancy (+), 3.44 eV for interstitial P (+) and 3.78 eV for interstitial Si (+, spin 1/2). Where a defect costs more at a greater charge, by these energies it never takes that charge with the Fermi level in the gap. Si on Cu (3+) has 4 P at 2.24 to 2.32 Å, where Cu had 4 P at 2.26 Å.", "n-type limit: −0.38 eV, counted from the conduction-band bottom into the gap, and so inside the band. Only with the Fermi level there would the Cu vacancy (−), Cu on Si (3−) and Si on P (−) cost nothing. This is in the growth that favours n-type doping most, with chemical potentials, counted from the elements at 0 K, of −0.58 eV for Cu, −0.13 eV for Si and −0.27 eV for P.", "In that growth, with the Fermi level at the conduction-band bottom, the formation energies, in the order in which the acceptors would pin it, are 0.38 eV for the Cu vacancy (−), 1.14 eV for Cu on Si (3−), 0.38 eV for Si on P (−), 1.23 eV for Cu on Si (2−, spin 1/2), 2.71 eV for the Si vacancy (4−), 2.57 eV for the Si vacancy (3−, spin 1/2), 2.64 eV for the P vacancy (3−), 2.36 eV for the P vacancy (2−, spin 1/2), 2.36 eV for Cu on P (2−), 5.60 eV for Cu on P (4−), 4.64 eV for Cu on P (3−, spin 1/2), 2.04 eV for the P vacancy (−), 2.76 eV for Cu on P (−, spin 1/2) and 3.62 eV for interstitial P (−). Where a defect costs more at a greater charge, by these energies it never takes that charge with the Fermi level in the gap. Around the Cu vacancy (−), its 4 nearest P (at first 2.26 Å away) move about 0.1 Å inwards.", "The P vacancy (3+), the P vacancy (2+), interstitial Si (4+), interstitial Si (3+), P on Cu (4+), P on Cu (3+), Cu on P (4+) and Cu on P (3+) are left out, since each doesn't hold that charge here, and takes electrons from the valence band or from distant atoms. Interstitial P (3−) and interstitial P (2−) are left out, since each doesn't hold that charge here, and gives electrons to the conduction band or to distant atoms. Whether a defect holds a charge was tested only in PBEsol or r²SCAN, so a state that is left out might be held with the Fermi level between r²SCAN's band edge and HSE06's. Both limits lie beyond r²SCAN's own band edges, so such a state could pin the Fermi level sooner. A hole or an electron in a wide orbital that is made of a band's own states is taken to move with that band's edge from r²SCAN to HSE06. The formation energies above include that change, which is 0.78 eV for the P vacancy (+), 0.06 eV for interstitial Si (+, spin 1/2), 0.78 eV for Cu on P (2+), 0.39 eV for Cu on P (+, spin 1/2), 0.39 eV for the Si vacancy (3−, spin 1/2), 0.13 eV for Cu on P (4−), 0.39 eV for Cu on P (−, spin 1/2), 0.06 eV for Cu on P (3−, spin 1/2) and 0.39 eV for Cu on Si (2−, spin 1/2).", "The remaining notes are on the crystal's structure and ground state.", "At its size, the gap in r²SCAN is typically 20 to 40% too narrow, by our tests, and can be under half the real one."]}, "run_times": {"this_property": ["Our DFT code, r²SCAN single point (12 atoms, 36 k-points): 8 s on 4 vCPUs (AMD EPYC).", "Our DFT code, HSE06 single point with band energies (12 atoms, 80 k-points, bands at 4 k-points): 1.9 min on 16 vCPUs (AMD EPYC).", "Our DFT code, r²SCAN single point with band energies (12 atoms, 100 k-points, bands at 4 k-points): 13 s on 4 vCPUs (AMD EPYC).", "Our DFT code, r²SCAN DFPT permittivity and Born charges with their ground state (12 atoms, 36 k-points): 66 s on 16 vCPUs (AMD EPYC).", "Our DFT code, r²SCAN DFPT Γ-point phonons with their ground state (12 atoms, 36 k-points): 7.7 min on 16 vCPUs (AMD EPYC).", "pydefect, finite-size charge corrections, 113 runs: 2 to 4 s each on 4 vCPUs, summing to 3.9 min.", "Its runs, timed or not, include those on the perfect crystal, and any on an element, but not those behind its hull of competing phases."]}}